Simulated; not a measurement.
{"kind": "the pinning of a ferroelectric domain wall by a point defect", "material": "ZrO₂", "phase": "the polar orthorhombic phase (Pca2₁), with its long axis a, its polar and spacer layers of oxygen stacked along b, and its polar axis c. Its non-polar parent is taken as the cubic fluorite", "condition": "on its own relaxed lattice", "wall": "180° wall on (100), with the tetragonal pattern reversed and the polar layers in register", "domains": "B is A under the operation (a,b,−c) about a cation's site of the cubic fluorite. The tetragonal pattern is the oxygen columns' alternating shift along a.", "route": "As the wall moves, the threefold oxygens pass through the cations' plane, into the next tetrahedron along c.", "defect": "La in place of Zr, with a charge of −1", "site": "at (0, 0, 0) of the non-polar parent's cell", "method": "Plane-wave PAW DFT at 0 K, with no applied field and no zero-point energy, in our DFT code, whose builds are named with the runs below. The main method is r²SCAN+rVV10, on whose forces the structures were relaxed. The periodic cell has 192 sites and two walls, and is 42 Å long. Its vectors are held at the clean cell's, midway through a step. The defect repeats every 7.2 Å along the wall, one to 51 Å², and every energy is for that area. A uniform background balances its charge, with no correction. Its images make a charged sheet, whose field can attract a wall that is more polarisable than a domain. One wall was put at 6 places, 2.6 Å apart. At each, the defect began on its own site, wherever the switching had carried that, and its diffusion wasn't searched. Deep in a domain the defect lies 11.9 Å or more from either wall. Each time DFT relaxed it, the learned potential PET-MAD then relaxed 11 shaken copies, and DFT tried the lowest other forms that it found, and those from the wall's other places, if any. PET-MAD also relaxed up to 12 starts each time with one nearby oxygen moved by about 1 Å. DFT tried up to three low forms from those, and any like forms from the other places, short of a hop, which lowered none of the structures. A wall's stated distance leaves out any slide or lean of under a fifth of a step. At its lowest place, the host's moves and any empty site count from a clean cell whose wall lies only about there, which can shift them by 0.1 Å or more. A climbing elastic band joins each place to the next. It began on the clean wall's path, and on another too where PET-MAD found a lower one from other orders of the moving rows. The values in r²SCAN, PBEsol, LDA and HSE06 are single points on the main method's structures, stretched to each one's own lattice, which tend to agree better than separate relaxations would. Our DFT code's energies are on a shifted 2×2×1 k-mesh, at a cutoff of 540 eV (510 in HSE06). Its search for lower electronic states was on for each of those points, which were closed shells, without spin.", "numerical_checks": "For 55 cases in AlN, GaN and ZnO, a cell of 1.5 or 2 times the area, with longer columns, changed 54 bindings by 0.012 eV on average (7% of their mean size, and 0.15 eV at most, though some under 0.04 eV rose by half or more), and one by 0.22 eV, or 46% (GaN's N vacancy with a charge of +3, which took another form in the wider cell). But the barrier through the defect, less the clean wall's, fell in 46 of the 47 that have one, on average by about 100% of its mean size, and in nine enough to change its sign. For three defects in PbTiO₃, at 2.25 times the area, those two changes were 27% and 87%. For six at HfO₂'s Pbca wall, at twice the area, they were 7% and 104%, and for a charged vacancy the second changed sign. At another of HfO₂'s (010) walls three bindings fell by 8 to 38%, most for a charged vacancy that had held the wall partway through a step. So barriers, and such bindings, hold only for the cell that is named. Other walls of fluorites, and the niobates, hadn't been compared so. In 16 cases VASP's bindings on the same structures differed by 4% on average. Three times as many shaken copies changed none of 15 defects in AlN, HfO₂ and PbTiO₃ by over 1 meV, but shakes can miss a lower form altogether. Only fluorites can have had such starts, and the method says if they did. ", "series": ["The 180° wall on (100), with the tetragonal pattern reversed and the polar layers in register, moving so that the threefold oxygens pass through the cations' plane, into the next tetrahedron along c, in ZrO₂, on its own relaxed lattice, with a defect at (0, 0, 0) of the non-polar parent's cell, in a supercell of 192 sites, changing the defect", "The 180° wall on (100), with the tetragonal pattern reversed and the polar layers in register, moving so that the threefold oxygens pass through the cations' plane, into the next tetrahedron along c, with La in place of a cation, with a charge of −1, at (0, 0, 0) of the non-polar parent's cell, in a supercell of 192 sites, changing the crystal"], "lab_check": "No measured wall energy, barrier or binding energy was found for HfO₂ or ZrO₂, so these values are unchecked. Of the first twelve 180° walls calculated in Hf₀.₅Zr₀.₅O₂, the main method's lowest is the one that is locally Pbca, which is the one that has been imaged (PMC8814215). That is a weak test, since earlier calculations agree. A preprint's line scans find more La at two of HfO₂'s walls than in the domains (arXiv:2603.15041), and our mark, set beforehand, was that La paired with a vacancy binds by over 0.05 eV at more than half of the walls. It does so at four of the six that were calculated, one of them by only 0.07 eV, and the other two give no binding, since the vacancy hops. That too is weak, as it tests only a sign, and our rule for telling a hop was settled after those runs.", "frame": "The wall lies in the xy plane, with the domain A above it and B below, and a step moves it upwards, so that B grows. From the non-polar parent, A's cations are shifted against its anions towards +x, and B's towards −x, and at a 90° wall both towards +z as well. A row is a line of atoms along x.", "meanings": "The binding energy is how far the lowest of the wall's places lies below the defect deep in the domain that it prefers. It's about zero or negative for a defect that repels the wall. The highest climb is the largest rise from any place to a later one as the wall passes, where steps beyond those calculated are taken to have the clean barrier.", "binding_energy_eV": {"r²SCAN+rVV10": 0.368, "r²SCAN": 0.365, "PBEsol": 0.334, "LDA": 0.359, "HSE06": 0.369}, "energy_deep_in_B_less_that_deep_in_A_eV": {"r²SCAN+rVV10": 0.001, "r²SCAN": 0.0, "PBEsol": -0.001, "LDA": -0.001, "HSE06": -0.001}, "clean_wall's_barrier_eV": {"r²SCAN+rVV10": 0.077, "r²SCAN": 0.071, "PBEsol": 0.086, "LDA": 0.103, "HSE06": 0.079}, "barrier_of_the_step_through_the_defect_upwards_and_downwards_eV": {"r²SCAN+rVV10": [0.012, 0.256], "r²SCAN": [0.021, 0.276], "PBEsol": [0.023, 0.238], "LDA": [0.017, 0.226], "HSE06": [0.033, 0.303]}, "highest_climb_to_pass_the_defect_upwards_and_downwards_eV": {"r²SCAN+rVV10": [0.447, 0.507], "r²SCAN": [0.438, 0.5], "PBEsol": [0.424, 0.477], "LDA": [0.462, 0.519], "HSE06": [0.451, 0.518]}, "agreement": "The methods agree on the sign of the defect's binding energy to the wall, and span 9% of the largest value. The methods agree on the sign of the barrier of the step through the defect, as the mean of its two directions, less the clean wall's, and span 79% of the largest value. The methods agree on the sign of the highest climb to pass the defect, in the harder direction, less the clean wall's barrier, and span 11% of the largest value.", "as_the_wall_passes": {"states": ["defect deep in A", "wall 6.6 Å below the defect", "top of band 1", "wall 4.0 Å below the defect", "top of band 2", "wall 1.3 Å below the defect", "top of band 3", "wall 0.7 Å above the defect", "top of band 4", "wall 3.9 Å above the defect", "top of band 5", "wall 6.5 Å above the defect", "defect deep in B"], "energies_eV": {"r²SCAN+rVV10": [0.0, 0.03, 0.139, 0.065, 0.12, -0.124, -0.112, -0.368, 0.07, -0.007, 0.078, -0.021, 0.001], "r²SCAN": [0.0, 0.033, 0.135, 0.074, 0.13, -0.11, -0.089, -0.365, 0.068, 0.0, 0.073, -0.018, 0.0], "PBEsol": [0.0, 0.028, 0.142, 0.067, 0.134, -0.12, -0.097, -0.335, 0.089, -0.001, 0.085, -0.019, -0.001], "LDA": [0.0, 0.026, 0.159, 0.062, 0.141, -0.151, -0.133, -0.36, 0.102, -0.008, 0.098, -0.023, -0.001], "HSE06": [0.0, 0.036, 0.145, 0.083, 0.149, -0.1, -0.067, -0.37, 0.082, 0.002, 0.078, -0.018, -0.001]}}, "in_r²SCAN+rVV10": {"clean_wall_energy_mJ_per_m2": 232, "single_domain": {"lattice_Å": {"a": 5.271, "b": 5.06, "c": 5.083}, "change_of_polarisation_as_the_wall_passes_by_Berry_phases_µC_per_cm2": 132.8}, "deep_in_A": {"La in place of Zr": {"distances_to_the_nearest_counter_ions_Å": [2.22, 2.31, 2.38, 2.41, 2.43, 2.45, 2.46, 3.04], "Bader_charge": 2.14}, "furthest_move_of_a_host_atom": "O, by 0.33 Å"}, "deep_in_B": {"La in place of Zr": {"distances_to_the_nearest_counter_ions_Å": [2.22, 2.31, 2.38, 2.41, 2.43, 2.45, 2.46, 3.03], "Bader_charge": 2.14}, "furthest_move_of_a_host_atom": "O, by 0.33 Å"}, "at_the_lowest_of_the_wall's_places": {"La in place of Zr": {"distances_to_the_nearest_counter_ions_Å": [2.23, 2.29, 2.33, 2.44, 2.46, 2.51, 2.77, 2.78], "Bader_charge": 2.14}, "furthest_move_of_a_host_atom": "O, by 0.36 Å"}}, "from_the_last_filled_level_to_the_first_empty_one_on_the_k-mesh_deep_in_A_deep_in_B_and_at_the_lowest_place_eV": {"about": "The charged sheet bends the bands across this cell, which can narrow these by 1 eV or more, and in a squat cell its images can widen them. So they're neither the crystal's gap nor a lone defect's level.", "r²SCAN+rVV10": [4.0, 3.98, 3.73], "HSE06": [5.05, 5.04, 4.78], "with_the_walls_and_no_defect": {"r²SCAN+rVV10": 4.28, "HSE06": 5.4}}, "structure_in_r²SCAN+rVV10": {"about": "The atoms within 3.9 Å of the defect at the lowest of the wall's places, in Å from it.", "atoms": ["La 0.000 0.000 0.000", "O -0.592 -2.031 -0.695", "O 1.321 1.138 -1.484", "O 0.458 -0.802 2.134", "O -1.380 1.488 1.363", "O -1.353 1.268 -1.622", "O 1.274 1.728 1.311", "O -2.628 -0.736 0.503", "O 2.612 -0.765 0.565", "O 1.795 -1.583 -1.942", "Zr 2.407 0.137 2.426", "O -0.356 3.337 -0.687", "Zr -2.482 2.453 -0.235", "O -0.622 -0.871 -3.352", "Zr 2.531 2.442 -0.251", "Zr 0.071 2.494 -2.582", "Zr -2.718 0.142 2.380", "Zr -2.551 -2.618 -0.251", "Zr -0.107 2.476 2.728", "Zr 2.600 -2.607 -0.235", "Zr -0.028 -2.696 -2.531", "Zr -0.107 -2.592 2.741", "O 1.202 -3.390 1.193", "Zr 2.493 0.084 -2.900", "Zr -2.539 0.126 -2.904"]}, "run_times": ["r²SCAN+rVV10 relaxation of the unit cell in our DFT code, with starts or steps proposed by the learned potential PET-MAD, and its Berry phases (12 atoms): 42 s on 8 vCPUs (AMD EPYC).", "r²SCAN+rVV10 relaxations and elastic bands of a clean wall in our DFT code, with starts or steps proposed by the learned potential PET-MAD and a rough term for long-range fields (96 atoms): 1,912 s on 16 vCPUs (Intel Xeon).", "r²SCAN+rVV10 single points in our DFT code, with a search for lower electronic states, 3 runs (96 to 192 atoms): 589 to 1,689 s each on 16 vCPUs (AMD EPYC, Intel Xeon).", "r²SCAN+rVV10 relaxations and elastic bands of the clean wall in the defect's cell, in our DFT code, with starts or steps proposed by the learned potential PET-MAD (192 atoms): 2,374 s on 32 vCPUs (AMD EPYC).", "r²SCAN+rVV10 relaxations of the defect with the wall at one place, in our DFT code, with starts or steps proposed by the learned potential PET-MAD, 8 runs (192 atoms): 215 to 404 s each on 16 vCPUs (AMD EPYC, Intel Xeon).", "r²SCAN+rVV10 relaxations in our DFT code, where the defect's forms at the wall's places differed, from each other's (192 atoms): 798 s on 16 vCPUs (AMD EPYC).", "a search by the learned potential PET-MAD for forms of the defect with one anion moved far, and r²SCAN+rVV10 relaxations in our DFT code of any low ones, 8 runs (192 atoms): 87 to 617 s each on 16 vCPUs (AMD EPYC, Intel Xeon).", "r²SCAN+rVV10 elastic bands of one step of the wall, in our DFT code, with starts or steps proposed by the learned potential PET-MAD, 5 runs (192 atoms): 714 to 2,129 s each on 16 vCPUs (AMD EPYC, Intel Xeon).", "r²SCAN relaxation of the unit cell in our DFT code, with starts or steps proposed by the learned potential PET-MAD, and its Berry phases (12 atoms): 49 s on 8 vCPUs (AMD EPYC).", "r²SCAN single points in our DFT code, with a search for lower electronic states, 2 runs (192 atoms): 1,275 to 1,841 s each on 16 vCPUs (AMD EPYC, Intel Xeon).", "PBEsol relaxation of the unit cell in our DFT code, with starts or steps proposed by the learned potential PET-MAD, and its Berry phases (12 atoms): 51 s on 8 vCPUs (AMD EPYC).", "PBEsol single points in our DFT code, with a search for lower electronic states, 2 runs (192 atoms): 203 to 359 s each on 16 vCPUs (AMD EPYC).", "LDA relaxation of the unit cell in our DFT code, with starts or steps proposed by the learned potential PET-MAD, and its Berry phases (12 atoms): 42 s on 8 vCPUs (AMD EPYC).", "LDA single points in our DFT code, with a search for lower electronic states, 2 runs (192 atoms): 201 to 1,104 s each on 16 vCPUs (AMD EPYC, Intel Xeon).", "HSE06 relaxation of the unit cell in our DFT code, with starts or steps proposed by the learned potential PET-MAD (12 atoms): 51 s on 8 vCPUs (AMD EPYC).", "HSE06 single points in our DFT code, with a search for lower electronic states, 2 runs (192 atoms): 3,836 to 7,807 s each on 32 vCPUs (AMD EPYC, Intel Xeon)."]}